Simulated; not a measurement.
{"formula": "SbTeSe4", "space_group": "P2/m", "property": "Bader charges", "method": {"name": "r²SCAN+rVV10, with Bader's analysis of the density", "program": "our DFT code", "known_error": "In our tests on over 100 crystals, our DFT code's and VASP's mean charges of an element differed by 0.01 e in the median, and by about 0.3 e at most, in perchlorates, where our DFT code's match a calculation with all the electrons."}, "notes": ["A Bader charge is not an oxidation state: in a salt it's usually smaller, and in an alloy it also counts how the atoms share the space.", "Our own script averages the atoms' charges, and gives any maximum of the density on a bond between two like atoms of a non-metal or metalloid to those atoms.", "Electrons between the atoms, as in an electride, count as an atom's unless the density has a maximum there.", "The values leave out spin–orbit coupling."], "values": {"mean_charges_e": {"Sb": 1.07, "Te": 0.88, "Se": -0.49}, "mean_basin_volumes_Å3": {"Sb": 20.2, "Te": 21.8, "Se": 30.0}}, "structure": {"cell": {"a": 6.763, "b": 3.866, "c": 6.637, "beta": 110.94}, "sites": [["Sb", "1a", 0, 0, 0], ["Te", "1e", 0.5, 0.5, 0], ["Se", "2m", 0.2365, 0, 0.7294], ["Se", "2n", 0.2613, 0.5, 0.2702]], "relaxed_in": "r²SCAN+rVV10", "starting_structure": "a calculated one from the Alexandria database"}, "ground_state": {"method": "r²SCAN+rVV10", "program": "our DFT code", "energy_above_hull_meV_per_atom": 39, "magnetic_order": "none"}, "run_times": {"this_property": ["Our DFT code, r²SCAN+rVV10 single point with Bader charges (6 atoms, 560 k-points): 8 s on 16 vCPUs (AMD EPYC)."]}}